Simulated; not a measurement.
{"material": "amorphous Ga₀.₇Y₀.₃O₁.₅ on GaAs", "family": "amorphous insulators on silicon, germanium and other cubic channels", "design": {"channel": "GaAs", "host": "Ga", "guest": "Y", "share": 0.3, "nitrogen": 0}, "what": "one cell of amorphous Ga₀.₇Y₀.₃O₁.₅", "formula": "Ga32Y14O69", "method": "Quenched from the melt with the learned potential PET-MAD, which also gave the vibrations, and relaxed with its cell in r²SCAN (our DFT code). The gap with vibrations is from one snapshot, so its difference from the gap at rest is noisy. A gap is at Γ. It passes over one filled level for every 20 anions, and up to as many empty ones that are spread over fewer than ten atoms. The optical permittivity is from r²SCAN in VASP.", "check_against_measurements": {"summary": "This method failed its check, against internal photoemission from one group on 12 channels and photoemission from seven groups on silicon. Between channels, a change in the insulator's conduction edge over the channel's valence edge was 0.68 eV off (root mean square), where 0.5 was allowed and predicting no change gives 0.70. A change of insulator was 0.69 eV off for electrons, against 0.64, and 0.87 for holes, against 0.92. Without silica, both were about twice as far off as predicting no change. Against internal photoemission, the conduction edges of insulators other than silica lay 0.5 eV too low on silicon, on average, and 0.5 eV too high on germanium. Barriers for holes were 0.7 eV too high on average, and Al₂O₃'s and HfO₂'s on silicon 0.9 to 2.3 eV too high. Nine of the alloy channels weren't compared, SiGe among them. The channel's gap, which the barrier for electrons subtracts, is unchecked, as are the density, the permittivity and the bonds.", "properties": {}}, "caveats": ["By our own rule, a cell is partly crystallised if its cations' strongest Bragg peak is over half a perfect crystal's. Glassy ones have 0.15 to 0.4 of it, and some lie between.", "The hybrid's gaps of these glasses can miss those of real films by about 2 eV either way. Silica's is 9.9 eV against a measured 8.9 (Afanas'ev and Stesmans, 2000)."], "quench_ps": 13.8, "partly_crystallised": false, "density_g_cm3": 5.081, "optical_permittivity_zz": 3.514, "gap_ev": {"r2scan": 3.242, "hse06": 4.324, "dielectric_dependent_pbe0": 5.394, "dielectric_dependent_pbe0_with_vibrations": 5.127}, "cations": {"Ga": {"anions_around": 4.375, "median_bond_angstrom": 1.875}, "Y": {"anions_around": 6.786, "median_bond_angstrom": 2.318}}, "largest_force_left_ev_angstrom": 0.052, "structure_from_learned_potential": {"lattice_angstrom": [[11.478, 0.0, 0.0], [0.0, 11.478, 0.0], [0.0, 0.0, 11.478]], "sites_fractional": [["O", 0.0851, 0.682, 0.3864], ["Y", 0.6875, 0.9875, 0.9439], ["Y", 0.3965, 0.5706, 0.5117], ["O", 0.7097, 0.5544, 0.8024], ["O", 0.3464, 0.72, 0.395], ["O", 0.8075, 0.9752, 0.7934], ["O", 0.5482, 0.9658, 0.8135], ["Ga", 0.7955, 0.4829, 0.915], ["O", 0.9857, 0.7829, 0.0828], ["O", 0.013, 0.2397, 0.9685], ["O", 0.7209, 0.9156, 0.5699], ["O", 0.5013, 0.2049, 0.2672], ["O", 0.0375, 0.1589, 0.2263], ["O", 0.3139, 0.6577, 0.687], ["O", 0.7021, 0.7955, 0.3405], ["Ga", 0.4138, 0.6587, 0.26], ["Y", 0.3383, 0.3194, 0.8195], ["O", 0.1702, 0.8687, 0.5177], ["O", 0.5278, 0.7271, 0.7558], ["Y", 0.1129, 0.2619, 0.6045], ["Ga", 0.6816, 0.7142, 0.8074], ["Ga", 0.591, 0.4364, 0.6165], ["Ga", 0.5292, 0.4472, 0.0263], ["Y", 0.6154, 0.0485, 0.6528], ["Ga", 0.8492, 0.8783, 0.6677], ["O", 0.4633, 0.451, 0.7124], ["Ga", 0.2572, 0.4739, 0.1713], ["Ga", 0.5881, 0.8815, 0.2602], ["Ga", 0.8922, 0.3593, 0.3329], ["O", 0.3035, 0.9267, 0.805], ["O", 0.1085, 0.5638, 0.1332], ["O", 0.1198, 0.9882, 0.9659], ["O", 0.4383, 0.4027, 0.1511], ["O", 0.0184, 0.9455, 0.6922], ["O", 0.5038, 0.3146, 0.9389], ["Ga", 0.2056, 0.7926, 0.3832], ["O", 0.8822, 0.9264, 0.259], ["O", 0.4029, 0.7677, 0.9596], ["O", 0.9568, 0.2959, 0.4777], ["Y", 0.1526, 0.541, 0.7429], ["O", 0.8804, 0.0166, 0.0317], ["Ga", 0.292, 0.6529, 0.9751], ["O", 0.7444, 0.4024, 0.6397], ["O", 0.2727, 0.1073, 0.2476], ["Ga", 0.7927, 0.5082, 0.1559], ["O", 0.1246, 0.0995, 0.4909], ["O", 0.3111, 0.5176, 0.8798], ["O", 0.6716, 0.1525, 0.0484], ["Ga", 0.6605, 0.2618, 0.9375], ["Ga", 0.0362, 0.9681, 0.5265], ["Ga", 0.7825, 0.2593, 0.7142], ["Ga", 0.1761, 0.4301, 0.4147], ["O", 0.816, 0.7279, 0.7217], ["O", 0.7888, 0.229, 0.3288], ["O", 0.3747, 0.0049, 0.0651], ["Ga", 0.3306, 0.9594, 0.211], ["O", 0.2877, 0.5012, 0.3289], ["Ga", 0.1549, 0.1544, 0.3425], ["Ga", 0.4444, 0.8506, 0.8287], ["O", 0.8633, 0.584, 0.5252], ["O", 0.6739, 0.6308, 0.1432], ["Y", 0.7812, 0.0899, 0.1935], ["Y", 0.0386, 0.9551, 0.1409], ["O", 0.144, 0.6763, 0.9067], ["O", 0.4786, 0.1183, 0.5173], ["Ga", 0.9868, 0.6864, 0.5172], ["Ga", 0.83, 0.551, 0.6807], ["O", 0.2382, 0.2773, 0.4218], ["O", 0.7359, 0.1771, 0.5831], ["O", 0.7432, 0.4494, 0.3108], ["O", 0.5217, 0.5813, 0.9459], ["O", 0.5898, 0.5822, 0.5524], ["Y", 0.1781, 0.822, 0.7021], ["O", 0.4911, 0.7737, 0.1786], ["Ga", 0.5595, 0.7082, 0.0435], ["O", 0.9035, 0.0361, 0.4618], ["Y", 0.56, 0.3792, 0.3049], ["O", 0.2025, 0.3304, 0.1319], ["O", 0.6697, 0.0205, 0.3483], ["Y", 0.8055, 0.7816, 0.1461], ["O", 0.8824, 0.571, 0.0153], ["O", 0.1987, 0.873, 0.2442], ["O", 0.9473, 0.2176, 0.7285], ["Y", 0.7069, 0.6182, 0.4013], ["O", 0.6712, 0.9276, 0.1313], ["Ga", 0.38, 0.2469, 0.5189], ["O", 0.4859, 0.3703, 0.4912], ["O", 0.913, 0.3746, 0.1683], ["Ga", 0.0429, 0.2863, 0.119], ["O", 0.4519, 0.9507, 0.3168], ["Ga", 0.026, 0.5911, 0.2672], ["O", 0.922, 0.832, 0.5105], ["O", 0.6609, 0.1801, 0.7953], ["O", 0.8731, 0.6265, 0.2546], ["O", 0.3314, 0.6098, 0.1254], ["O", 0.5174, 0.5662, 0.3388], ["Ga", 0.8449, 0.1803, 0.4714], ["Ga", 0.0285, 0.6476, 0.0167], ["Ga", 0.5245, 0.087, 0.3685], ["Ga", 0.7958, 0.9171, 0.4158], ["O", 0.1936, 0.4583, 0.5689], ["Ga", 0.2738, 0.0199, 0.9372], ["O", 0.0373, 0.4497, 0.3423], ["O", 0.6773, 0.7834, 0.9532], ["Y", 0.9701, 0.0596, 0.8682], ["O", 0.3038, 0.2355, 0.6547], ["O", 0.9467, 0.4882, 0.7858], ["O", 0.1418, 0.3514, 0.7833], ["Y", 0.3712, 0.2104, 0.1128], ["Ga", 0.9884, 0.3333, 0.8409], ["O", 0.8057, 0.3278, 0.8736], ["O", 0.6917, 0.4198, 0.0431], ["Ga", 0.438, 0.5917, 0.7908], ["O", 0.063, 0.6795, 0.6547], ["O", 0.2995, 0.1772, 0.9321]]}, "structure_after_r2scan": {"lattice_angstrom": [[10.837, -0.098, -0.202], [-0.098, 12.1, -0.067], [-0.202, -0.067, 11.419]], "sites_fractional": [["O", 0.0942, 0.6861, 0.403], ["Y", 0.6811, 0.9881, 0.9534], ["Y", 0.3938, 0.5711, 0.4897], ["O", 0.748, 0.5836, 0.7855], ["O", 0.358, 0.7205, 0.3839], ["O", 0.7872, 0.0223, 0.7915], ["O", 0.5317, 0.9568, 0.8165], ["Ga", 0.7415, 0.4983, 0.9208], ["O", 0.9864, 0.7808, 0.0527], ["O", 0.9955, 0.2535, 0.9684], ["O", 0.7047, 0.9268, 0.5803], ["O", 0.4844, 0.1989, 0.2616], ["O", 0.0038, 0.1764, 0.2314], ["O", 0.3481, 0.6127, 0.6701], ["O", 0.7046, 0.8024, 0.3456], ["Ga", 0.4283, 0.6642, 0.2508], ["Y", 0.3544, 0.3075, 0.8106], ["O", 0.1744, 0.8834, 0.5005], ["O", 0.5515, 0.7218, 0.7553], ["Y", 0.1065, 0.26, 0.6107], ["Ga", 0.7175, 0.7317, 0.8101], ["Ga", 0.5906, 0.4291, 0.599], ["Ga", 0.5073, 0.4473, 0.034], ["Y", 0.5968, 0.0569, 0.665], ["Ga", 0.8451, 0.9194, 0.6781], ["O", 0.502, 0.4286, 0.7311], ["Ga", 0.2615, 0.4665, 0.1759], ["Ga", 0.5884, 0.8867, 0.2577], ["Ga", 0.8823, 0.3579, 0.3384], ["O", 0.2863, 0.8848, 0.8117], ["O", 0.1119, 0.5638, 0.1468], ["O", 0.1156, 0.9756, 0.9384], ["O", 0.42, 0.3929, 0.1581], ["O", 0.0144, 0.9747, 0.6956], ["O", 0.4885, 0.3075, 0.9643], ["Ga", 0.2136, 0.7997, 0.3795], ["O", 0.9097, 0.9271, 0.2477], ["O", 0.4212, 0.7385, 0.9479], ["O", 0.953, 0.2862, 0.4742], ["Y", 0.1733, 0.5372, 0.7313], ["O", 0.8879, 0.0231, 0.028], ["Ga", 0.3002, 0.6346, 0.9712], ["O", 0.7534, 0.3972, 0.6274], ["O", 0.2244, 0.0817, 0.2168], ["Ga", 0.7939, 0.5121, 0.1616], ["O", 0.1256, 0.1085, 0.4897], ["O", 0.3373, 0.5107, 0.8812], ["O", 0.6813, 0.151, 0.0469], ["Ga", 0.6529, 0.2623, 0.9469], ["Ga", 0.0472, 0.975, 0.5273], ["Ga", 0.7633, 0.2665, 0.7182], ["Ga", 0.1711, 0.4094, 0.4137], ["O", 0.8639, 0.7975, 0.7732], ["O", 0.7588, 0.2373, 0.3306], ["O", 0.3777, 0.0025, 0.0572], ["Ga", 0.3259, 0.9549, 0.198], ["O", 0.272, 0.5006, 0.3342], ["Ga", 0.1379, 0.1494, 0.3364], ["Ga", 0.4436, 0.8275, 0.8143], ["O", 0.8677, 0.6087, 0.5388], ["O", 0.6757, 0.6367, 0.1483], ["Y", 0.8019, 0.0872, 0.2], ["Y", 0.0526, 0.9466, 0.1254], ["O", 0.1414, 0.6571, 0.9132], ["O", 0.4739, 0.1175, 0.5071], ["Ga", 0.9991, 0.7119, 0.535], ["Ga", 0.8449, 0.526, 0.6691], ["O", 0.2409, 0.27, 0.3957], ["O", 0.7234, 0.1778, 0.5871], ["O", 0.7493, 0.4593, 0.3243], ["O", 0.5715, 0.5593, 0.9371], ["O", 0.593, 0.5712, 0.5471], ["Y", 0.0849, 0.8216, 0.8069], ["O", 0.4945, 0.7788, 0.1699], ["Ga", 0.5695, 0.7036, 0.0377], ["O", 0.8964, 0.0405, 0.4595], ["Y", 0.5709, 0.3665, 0.2954], ["O", 0.1912, 0.33, 0.1314], ["O", 0.6753, 0.0208, 0.3463], ["Y", 0.8136, 0.7857, 0.1528], ["O", 0.8728, 0.5565, 0.0138], ["O", 0.2062, 0.8503, 0.2251], ["O", 0.9364, 0.2339, 0.7356], ["Y", 0.7093, 0.6234, 0.3982], ["O", 0.6802, 0.9322, 0.1352], ["Ga", 0.3787, 0.2419, 0.5042], ["O", 0.4862, 0.3637, 0.4787], ["O", 0.9036, 0.3814, 0.1755], ["Ga", 0.0244, 0.2926, 0.1225], ["O", 0.4479, 0.9557, 0.3113], ["Ga", 0.0379, 0.5883, 0.2892], ["O", 0.9192, 0.8449, 0.5224], ["O", 0.6251, 0.2007, 0.7928], ["O", 0.8822, 0.6327, 0.2526], ["O", 0.3526, 0.5913, 0.1182], ["O", 0.5215, 0.5598, 0.3256], ["Ga", 0.8288, 0.1777, 0.4696], ["Ga", 0.022, 0.6354, 0.0286], ["Ga", 0.5257, 0.0887, 0.3609], ["Ga", 0.7857, 0.9193, 0.434], ["O", 0.1889, 0.4343, 0.5695], ["Ga", 0.2846, 0.0077, 0.9162], ["O", 0.0221, 0.4561, 0.3627], ["O", 0.6921, 0.7858, 0.9613], ["Y", 0.9655, 0.0873, 0.8701], ["O", 0.309, 0.2321, 0.6441], ["O", 0.9729, 0.4801, 0.7648], ["O", 0.1574, 0.349, 0.7913], ["Y", 0.3535, 0.2059, 0.1033], ["Ga", 0.9942, 0.3469, 0.8423], ["O", 0.7739, 0.3547, 0.8734], ["O", 0.6725, 0.416, 0.0787], ["Ga", 0.4728, 0.5749, 0.7794], ["O", 0.0862, 0.6934, 0.6718], ["O", 0.2982, 0.1587, 0.9112]]}, "run_times": ["r²SCAN and HSE06 on the channel's crystal in our DFT code (8 atoms): 46 s on 16 vCPUs (Intel Xeon).", "melt, quench and vibrations of the glass with PET-MAD, 6 runs (115 atoms): 2,493 to 2,581 s each on 4 vCPUs (AMD EPYC).", "r²SCAN relaxation of the glass in our DFT code, 6 runs (115 atoms): 159 to 598 s each on 16 vCPUs (AMD EPYC, Intel Xeon).", "levels of the glass in our DFT code, once with HSE06 and twice with dielectric-dependent PBE0, 6 runs (115 atoms): 374 to 650 s each on 16 vCPUs (AMD EPYC).", "melt and quench of the insulator on the channel with PET-MAD, 10 runs (250 atoms): 630 to 1,805 s each on 16 vCPUs (AMD EPYC, Intel Xeon).", "r²SCAN relaxation of the stack in our DFT code, 10 runs (250 atoms): 332 to 752 s each on 16 vCPUs (AMD EPYC, Intel Xeon)."]}